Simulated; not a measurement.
{"formula": "C14H15NO5", "space_group": "P-1", "property": "Bader charges", "method": {"name": "r²SCAN+rVV10, with Bader's analysis of the density", "program": "our DFT code", "known_error": "In our tests on over 100 crystals, our DFT code's and VASP's mean charges of an element differed by 0.01 e in the median, and by about 0.3 e at most, in perchlorates, where our DFT code's match a calculation with all the electrons."}, "notes": ["Sites are numbered by element in the order of the structure's list, and are given only where an element's atoms differ by 0.05 e or more.", "A Bader charge is not an oxidation state: in a salt it's usually smaller, and in an alloy it also counts how the atoms share the space.", "Our own script averages the atoms' charges, and gives any maximum of the density on a bond between two like atoms of a non-metal or metalloid to those atoms.", "The remaining notes are on the crystal's structure and ground state.", "In a crystal of molecules, the gap in r²SCAN+rVV10 was typically 35 to 45% narrower than by G₀W₀ in our tests."], "values": {"mean_charges_e": {"C": 0.42, "H": 0.09, "O": -1.19, "N": -1.35}, "charges_of_unlike_sites_e": {"C1": -0.04, "C2": 1.56, "C3": -0.03, "C4": -0.03, "C5": -0.03, "C6": 0.95, "C7": 0.0, "C8": -0.05, "C9": 1.54, "C10": -0.01, "C11": 0.35, "C12": 0.41, "C13": -0.01, "C14": 1.3, "H1": 0.1, "H2": 0.06, "H3": 0.02, "H4": 0.07, "H5": 0.07, "H6": 0.04, "H7": 0.08, "H8": 0.08, "H9": 0.03, "H10": 0.04, "H11": 0.09, "H12": 0.06, "H13": 0.05, "H14": 0.52, "H15": 0.03, "O1": -1.14, "O2": -1.23, "O3": -1.14, "O4": -1.24, "O5": -1.17}, "mean_basin_volumes_Å3": {"C": 8.8, "H": 6.2, "O": 14.8, "N": 13.1}}, "structure": {"cell": {"a": 6.031, "b": 9.19, "c": 11.851, "alpha": 95.25, "beta": 102.2, "gamma": 102.87}, "sites": [["C", "2i", 0.0065, 0.1014, 0.1358], ["C", "2i", 0.0698, 0.3117, 0.8312], ["C", "2i", 0.0731, 0.9463, 0.6471], ["C", "2i", 0.0812, 0.5719, 0.6932], ["C", "2i", 0.148, 0.1278, 0.3442], ["C", "2i", 0.175, 0.4345, 0.6736], ["C", "2i", 0.1599, 0.7469, 0.2463], ["C", "2i", 0.1886, 0.1508, 0.2351], ["C", "2i", 0.1818, 0.7602, 0.3705], ["C", "2i", 0.2151, 0.975, 0.8564], ["C", "2i", 0.2544, 1.0011, 0.7472], ["C", "2i", 0.2886, 0.6409, 0.0299], ["C", "2i", 0.3847, 0.4661, 0.6216], ["C", "2i", 0.3525, 0.8194, 0.2027], ["H", "2i", 0.0355, 0.1241, 0.0514], ["H", "2i", 0.0349, 0.6146, 0.6109], ["H", "2i", 0.0722, 0.4542, 0.2705], ["H", "2i", 0.1102, 0.9608, 0.5628], ["H", "2i", 0.1332, 0.6367, -0.0375], ["H", "2i", 0.2153, 0.6606, 0.7539], ["H", "2i", 0.2886, 0.1666, 0.4222], ["H", "2i", 0.3536, 1.0141, 0.9345], ["H", "2i", 0.3617, 0.207, 0.227], ["H", "2i", 0.3407, 0.5145, 0.5417], ["H", "2i", 0.4336, 0.6229, 0.994], ["H", "2i", 0.2494, 0.5585, 0.0877], ["H", "2i", 0.436, 0.3619, 0.6019], ["H", "2i", 0.4912, 0.0591, 0.644], ["H", "2i", 0.5297, 0.5472, 0.6826], ["O", "2i", -0.0006, 0.6824, 0.4081], ["O", "2i", 0.128, 0.3004, 0.9339], ["O", "2i", 0.2437, 0.3783, 0.7804], ["O", "2i", 0.3488, 0.8376, 0.4466], ["O", "2i", 0.3708, 0.7917, 0.0947], ["N", "2i", 0.471, 0.0753, 0.7278]], "relaxed_in": "r²SCAN+rVV10", "starting_structure": "a measured one from the Crystallography Open Database"}, "ground_state": {"method": "r²SCAN+rVV10", "program": "our DFT code", "energy_above_hull_meV_per_atom": 202, "magnetic_order": "none"}, "notes_on_the_results": {"notes": ["The basins leave out 2% of the cell, where the density is under 0.001 electrons per bohr³.", "The remaining notes are on the crystal's structure and ground state.", "Its volume ends 8% smaller than in the measured structure from which it began. The calculation leaves out thermal and zero-point expansion."]}, "run_times": {"this_property": ["Our DFT code, r²SCAN+rVV10 single point with Bader charges (70 atoms, 72 k-points): 66 s on 16 vCPUs (Intel Xeon)."]}}